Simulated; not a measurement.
{"formula": "LiRhP2O7", "space_group": "P2_1", "property": "electric field gradients and quadrupole couplings", "method": {"name": "r²SCAN", "program": "dft", "known_error": "In our tests on 74 crystals, 83 quadrupole couplings of various elements lay typically 10% from the measured ones, and within 25% four times in five, though small ones can be far off."}, "notes": ["The gradients are for atoms at rest. Vzz is the tensor's principal value of largest size. A coupling is the size of eQVzz/h, for the isotope's tabulated quadrupole moment Q (Stone, IAEA, INDC(NDS)-0833, 2021). A site's number counts its element's sites in the structure's order.", "The remaining notes are on the crystal's structure and ground state.", "In our tests on compounds of Rh, Ir, Pd, Pt or Au with oxygen or a halogen, the gap in r²SCAN was typically 30 to 50% narrower than HSE06's, which may itself be too wide."], "caution": "Some of these results are doubtful; see the notes after them.", "values": {"sites": {"Li": {"Vzz_1e21_V_per_m2": 0.147, "asymmetry": 0.86, "Vzz_axis": "at 57° to its shortest bond (to O)", "isotope": "7Li", "quadrupole_coupling_size_MHz": 0.142, "highest_NQR_line_MHz": 0.079}, "Rh": {"Vzz_1e21_V_per_m2": 3.42, "asymmetry": 0.84}, "P1": {"Vzz_1e21_V_per_m2": 5.86, "asymmetry": 0.14}, "P2": {"Vzz_1e21_V_per_m2": 4.8, "asymmetry": 0.2}, "O1": {"Vzz_1e21_V_per_m2": 11.3, "asymmetry": 0.38, "isotope": "17O", "quadrupole_coupling_size_MHz": 7.02, "highest_NQR_line_MHz": 2.05}, "O2": {"Vzz_1e21_V_per_m2": 11.8, "asymmetry": 0.46, "isotope": "17O", "quadrupole_coupling_size_MHz": 7.29, "highest_NQR_line_MHz": 2.11}, "O3": {"Vzz_1e21_V_per_m2": 10.4, "asymmetry": 0.66, "isotope": "17O", "quadrupole_coupling_size_MHz": 6.44, "highest_NQR_line_MHz": 1.8}, "O4": {"Vzz_1e21_V_per_m2": 10.7, "asymmetry": 0.71, "isotope": "17O", "quadrupole_coupling_size_MHz": 6.62, "highest_NQR_line_MHz": 1.84}, "O5": {"Vzz_1e21_V_per_m2": 11.3, "asymmetry": 0.76, "isotope": "17O", "quadrupole_coupling_size_MHz": 6.97, "highest_NQR_line_MHz": 1.92}, "O6": {"Vzz_1e21_V_per_m2": 10.5, "asymmetry": 0.54, "isotope": "17O", "quadrupole_coupling_size_MHz": 6.52, "highest_NQR_line_MHz": 1.86}, "O7": {"Vzz_1e21_V_per_m2": 12.9, "asymmetry": 0.56, "isotope": "17O", "quadrupole_coupling_size_MHz": 7.97, "highest_NQR_line_MHz": 2.27}}}, "structure": {"cell": {"a": 4.786, "b": 8.089, "c": 6.989, "beta": 108.57}, "sites": [["Li", "2a", 0.18, 0, 0.1803], ["Rh", "2a", 0.2141, 0.6356, 0.2237], ["P", "2a", 0.2076, 0.9205, 0.5865], ["P", "2a", 0.4029, 0.3157, 0.024], ["O", "2a", 0.0692, 0.449, 0.3571], ["O", "2a", 0.1306, 0.8328, 0.384], ["O", "2a", 0.1965, 0.1678, 0.9823], ["O", "2a", 0.2423, 0.4811, 0.0033], ["O", "2a", 0.3807, 0.0786, 0.5851], ["O", "2a", 0.3894, 0.8219, 0.1011], ["O", "2a", 0.4106, 0.7897, 0.7448]], "relaxed_in": "r²SCAN", "starting_structure": "a guess, made by putting other elements into another crystal's structure, and relaxing or resizing it with learned potentials"}, "ground_state": {"method": "r²SCAN", "program": "dft", "energy_above_hull_meV_per_atom": 0, "magnetic_order": "none"}, "notes_on_the_results": {"notes": ["Where the asymmetry is near 1, Vzz's sign and axis say little."]}, "run_times": {"this_property": ["r²SCAN single point with electric field gradients (22 atoms, 144 k-points): 17 s on 16 vCPUs (Intel Xeon)."]}}